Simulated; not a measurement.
{"formula": "Cu7Ag2", "space_group": "I4/mmm", "property": "Bader charges", "method": {"name": "r²SCAN, with Bader's analysis of the density", "program": "our DFT code", "known_error": "In our tests on over 100 crystals, our DFT code's and VASP's mean charges of an element differed by 0.01 e in the median, and by about 0.3 e at most, in perchlorates, where our DFT code's match a calculation with all the electrons."}, "notes": ["Sites are numbered by element in the order of the structure's list, and are given only where an element's atoms differ by 0.05 e or more.", "A Bader charge is not an oxidation state: in a salt it's usually smaller, and in an alloy it also counts how the atoms share the space.", "Our own script averages the atoms' charges, and gives any maximum of the density on a bond between two like atoms of a non-metal or metalloid to those atoms.", "Electrons between the atoms, as in an electride, count as an atom's unless the density has a maximum there."], "values": {"mean_charges_e": {"Cu": 0.01, "Ag": -0.05}, "charges_of_unlike_sites_e": {"Cu1": 0.0, "Cu2": -0.01, "Cu3": 0.05, "Cu4": 0.0}, "mean_basin_volumes_Å3": {"Cu": 11.7, "Ag": 16.4}}, "structure": {"cell": {"a": 2.766, "c": 30.073}, "sites": [["Cu", "2a", 0, 0, 0], ["Cu", "4e", 0, 0, 0.1005], ["Cu", "4e", 0, 0, 0.3491], ["Cu", "4e", 0, 0, 0.4497], ["Ag", "4e", 0, 0, 0.2134]], "relaxed_in": "r²SCAN", "starting_structure": "a calculated one from the Open Quantum Materials Database"}, "ground_state": {"method": "r²SCAN", "program": "our DFT code", "energy_above_hull_meV_per_atom": 55, "magnetic_order": "none"}, "run_times": {"this_property": ["Our DFT code, r²SCAN single point with Bader charges (9 atoms, 784 k-points): 42 s on 4 vCPUs (AMD EPYC)."]}}